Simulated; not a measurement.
{"film": "amorphous In–Zn oxide (In:Zn = 2:1)", "defect": "one or two trapped holes", "series": "Trapped holes in amorphous In–Zn oxide (In:Zn = 2:1), from site to site", "method": "Plane-wave PAW DFT in our DFT code, at the one k-point (¼, ¼, ¼) and at the film's own fixed lattice. r²SCAN found the structures, with the middle of a smooth cutoff at 330 eV in the searches and then at 540 eV. HSE06, DD-PBE0 and HISS are single points at those structures, at 510 eV. DD-PBE0 has 1/ε∞ = 0.246 of exact exchange, by the film's calculated ε∞, and HISS is a double range-separated hybrid. An even number of electrons was relaxed without spin, and then tested for a lower magnetic state in r²SCAN, but not in the hybrids. \"HSE06, relaxed\" is no single point, but has each structure converged again in HSE06. At each charge DFT relaxed starting structures about the site. Where a first round of those gave a form of the wanted sort, with an even number of electrons, a learned potential proposed more. The lowest form of that sort was taken, which needn't be the lowest in the cell. Where hops were searched, it then settled, step by step, into any lower minimum that it reaches with its charge kept, either over less than 0.2 eV or, if that minimum is no hop away, by a way no higher than its lowest hop. The film wasn't annealed about it. No atom comes or goes, and charge 0 is the perfect film. At +2 two O are bonded, as a peroxide. The first starts lay within about 3.5 Å of the chosen O, and were followed wherever they relaxed to. At +1 one hole is trapped, within 4.2 Å of the chosen O, and may lie on other atoms. A single hole counts as trapped if two atoms have at least 0.45 of its spin in r²SCAN, by Hirshfeld's moments. r²SCAN tends to spread a hole, and to distort the film too little about it. It may find none where a hybrid would, and the hybrids' single points may bind one too weakly. That, or a missed form, would make the correlation energy U too low. So a hole was also relaxed in HSE06 directly, with the metals pushed back from one O near the defect, and the spin set there. It began from r²SCAN's lowest minimum, or from the form with no hole, and r²SCAN's starts may include its result. In \"HSE06, relaxed\", levels and comparisons between sites take the lower of the two forms, unless that hole went over 4.2 Å away. Where it's over 0.1 eV the lower, those comparisons leave out the other methods' values that involve this charge, as a film's means always do. They leave out those values in every method where HSE06's hole didn't stay at the defect, and r²SCAN's lies over 0.2 eV above one that spread or went elsewhere. A formation energy has the Fermi level at the same method's conduction edge and has Kumagai and Oba's correction for a charge's images. A level (q/q′) is the Fermi level at which those charges' lowest forms tie. Unless they say otherwise, levels are counted from the same method's conduction edge in the perfect cell, with its atoms at rest, so a positive one is in the band. The valence edge is that cell's highest filled level, and a level under it means that the holes would rather be in the band. Two charges' forms may lie at different places, and what is calculated from both then includes the energy of that move. The edges are from a 2×2×2 mesh through Γ. Electrons that spread over more than a quarter of the atoms are the band's, and give no value. Atoms' charges and spins, lengths and harmonic wavenumbers are r²SCAN's, the last with all but the defect's own atoms held. A free energy adds the ideal gases, those atoms' modes and an O₂'s spin states, less the chosen O's three modes for each O of the film that those atoms include or replace, and no other change in the film's vibrations or edges. To see whether the glass itself had relaxed, each of r²SCAN's forms was undone and relaxed, which can miss a gain. A form one hop away wasn't, and may include one. It's the end of a hop that was recorded, and others may end lower. In, Ga and Zn count as bonded to O, F or N within 2.65, 2.35 and 2.5 Å, and to Cl within 0.35 more. Two anions are bonded within 2.1 Å, or 2.3 with Cl. A metal's count of O leaves out an added O₂. Its bond to O is broken or made if it passes that length by 0.15 Å on both sides. Coordinates are in Å from the middle of the defect's anions, or from the O that has most of a lone hole, as are a form's distances to the chosen site and to other forms. The film's change leaves out any atom that is added or taken out, with its bonds.", "film's_making": "The film is modelled by 8 cubic, periodic and stoichiometric cells of 168 atoms, with no surface and no hydrogen of their own. A learned potential cooled each from a melt, at 30 K/ps from 1,900 to 700 K, at no pressure. Most compositions were cooled more slowly, but those like this one then tend to crystallise. r²SCAN relaxed the cells to zero pressure, though a cube keeps a shear stress of about 1 GPa, and aged them: it put a vacancy (neutral, and +2) or a proton at each O, or a hydride beside each metal atom, relaxed, undid that and relaxed again, and kept any form that was over 0.04 eV lower with no O–O or metal–metal bond. A wider search can still find lower ones. A sputtered or ALD film isn't made so, and its structure may differ.", "known_errors": "At 30 sites of ten such defects in three compositions, r²SCAN's search was repeated with up to twice the starts and other random shakes. Of their 55 forms, 51 kept their energy within 0.05 eV. The other four differed by 0.3 to 0.5 eV (20 to 35% of r²SCAN's mean gap), two each way, so a search can miss a lower form. In cells four times as large, relaxed again in r²SCAN at the lower cutoff and with no new search, 55 formation energies moved by 0.13 eV, and 39 levels by 0.12 (root mean squares; both about 9% of that gap). Those of charged added O, of two holes and of two trapped electrons moved by up to 0.5. One lone hole spread further there. At the same structures, 16 r²SCAN levels differed in VASP by 0.04 eV, and 47 formation energies by 0.08 (root mean squares; 3 and 6% of that gap). From each method's conduction edge, 27 two-electron levels of added O, and of N, F or Cl in an O's place, lay on average 0.60 eV higher in r²SCAN than in the RPA with G₀W₀'s edge, and 0.42 higher in HSE06 (20 and 14% of G₀W₀'s gap). DD-PBE0's and HISS's differed from the RPA's by 2 and 4% of it (root mean squares).", "lab_check": "No energy or level of this defect in an amorphous film was compared with a measurement, so those and their trends with composition are unchecked. We found no sound measured energy of a peroxide of In, Ga or Zn. In crystals, the enthalpies of making Li₂O₂, SrO₂ and BaO₂ from their metals' oxides and O₂ were compared with measured ones, at 298 K and with r²SCAN's harmonic modes. HSE06's were too high by 0.29 eV for each added O (a root mean square; 49% of their size), which misses our bar of 0.2 eV, DD-PBE0's by 49%, HISS's by 41% and r²SCAN's by 27%. HSE06's changes between metals were off by 17% of the measured changes, within our bar of 50%. In crystalline β-Ga₂O₃ a spin resonance is put down to a hole that traps itself on one O, though that is disputed. r²SCAN's search found none there, which is a miss. HSE06's direct relaxation was added after that, and so doesn't count, but traps one, with its level 0.14 eV (3% of the gap) over the valence edge. HSE06's gap of amorphous InGaZnO₄ is 21% under measured ones, and DD-PBE0's and HISS's are 8 to 9% over.", "cell": {"atoms": "In48 Zn24 O96", "side_Å": 13.08, "film's_density_g/cm³": 6.48}, "site": "cell 8, site 90, an O that was chosen for having the largest share of its cell's highest filled level in r²SCAN", "that_O_in_the_perfect_film": {"its_metals_(and_how_many_O_each_has)": "Zn at 1.88 Å (5 O), Zn at 1.90 Å (4 O), In at 2.05 Å (5 O)", "Bader_charge_e": -1.27, "electron's_potential_energy_over_the_mean_at_O_eV": 0.71, "atoms_within_3.5_Å_of_it_xyz": "O 0.00 0.00 0.00; Zn 0.85 -1.42 0.90; Zn -1.00 1.37 0.85; In -0.14 0.48 -1.98; O -0.90 2.34 -0.92; O -0.39 -2.77 -0.31; O 2.28 -2.05 -0.39; O 0.23 2.37 1.98; O -0.50 -1.50 -2.74; In -2.13 -2.08 -1.36; O 1.89 0.46 -2.66; O 2.22 -0.47 2.46; O -3.29 -0.93 -0.11; O -2.65 1.30 1.81"}, "cell's_gap_eV": {"r²SCAN": 0.83, "HSE06": 1.89, "DD-PBE0": 2.54, "HISS": 2.77, "HSE06, relaxed": 1.99}, "calculated_static_permittivity_in_the_correction": 14.2, "charges": [{"charge": "+2", "starting_structures": "49, of which 3 shared their charge with a band, or had no bond to hold it", "it_is": "a peroxide ion", "bonds": ["O–O at 1.494 Å"], "its_anions": [{"atom": "O", "its_metals_(and_how_many_O_each_has)": "In at 2.17 Å (6 O), Zn at 2.41 Å (5 O)", "Bader_charge_e": -0.68}, {"atom": "O", "its_metals_(and_how_many_O_each_has)": "Zn at 2.01 Å (4 O), In at 2.23 Å (6 O), In at 2.47 Å (6 O)", "Bader_charge_e": -0.75}], "from_the_chosen_site_Å": 3.92, "film's_change": {"furthest_move": "O by 1.70 Å", "move_over_0.5_Å": "2 O and 1 Zn", "bonds_broken": "2 In–O and 1 Zn–O"}, "atoms_within_3.5_Å_xyz": "O 0.42 0.11 0.61; O -0.42 -0.11 -0.61; Zn -2.11 -0.47 0.42; In 1.40 -1.80 0.89; Zn 0.65 2.50 0.36; In 0.35 0.76 -2.51; O 1.77 1.65 -1.25; In -0.58 -2.18 -1.96; O -2.44 0.86 1.75; O 0.36 -3.12 -0.43; In 3.11 0.68 0.10; O 2.86 -1.32 -0.64; O -2.62 -1.89 -0.93; O 2.83 -0.08 2.04; Zn -1.16 0.97 3.15", "its_own_atoms'_wavenumbers_cm⁻¹": [844, 468, 391, 269, 257, 222], "formation_energy_eV": {"r²SCAN": 1.78, "HSE06": 2.08, "DD-PBE0": 2.66, "HISS": 3.05, "HSE06, relaxed": 2.13}, "of_which_the_images'_correction_in_r²SCAN_eV": 0.39}, {"charge": "+1", "starting_structures": "11, of which 10 spread the hole over many atoms", "atoms_with_at_least_0.1_of_the_hole's_spin": [{"atom": "O", "its_metals_(and_how_many_O_each_has)": "Zn at 2.10 Å (4 O), In at 2.16 Å (6 O)", "Bader_charge_e": -0.89, "spin": 0.68}, {"atom": "O", "its_metals_(and_how_many_O_each_has)": "Zn at 1.96 Å (4 O), In at 2.18 Å (6 O), In at 2.22 Å (6 O), In at 2.34 Å (6 O)", "Bader_charge_e": -1.2, "spin": 0.17, "from_the_first_Å": 2.41}], "from_the_chosen_site_Å": 2.67, "film's_change": {"furthest_move": "O by 1.24 Å", "move_over_0.5_Å": "1 O", "bonds_broken": "1 In–O and 1 Zn–O"}, "atoms_within_3.5_Å_xyz": "O 0.00 0.00 0.00; Zn -1.47 0.63 1.36; In 0.44 -1.96 -0.81; O -0.98 -0.64 -2.11; Zn 1.64 1.47 1.48; Zn -0.05 2.42 -1.09; In 2.40 0.57 -1.27; O -0.02 1.35 2.44; Zn -2.66 -0.67 -1.12; O 2.89 0.26 0.70; O 1.70 2.47 -0.26; O -3.05 0.66 0.21; O 1.01 1.48 -2.64; O 2.08 -1.39 -2.12; O -1.40 3.03 0.31; O 2.17 -2.55 0.34; O -0.45 -3.28 0.66", "formation_energy_eV": {"r²SCAN": 1.2, "HSE06": 1.56, "DD-PBE0": 1.85, "HISS": 2.08, "HSE06, relaxed": 1.56}, "of_which_the_images'_correction_in_r²SCAN_eV": 0.11, "the_hole_as_it_relaxed_in_HSE06_directly,_with_that_method's_lengths_and_spins": {"atoms_with_at_least_0.1_of_the_hole's_spin": [{"atom": "O", "its_metals_(and_how_many_O_each_has)": "Zn at 1.96 Å (5 O), Zn at 2.00 Å (4 O), In at 2.17 Å (5 O)", "spin": 0.6}, {"atom": "O", "its_metals_(and_how_many_O_each_has)": "In at 2.11 Å (5 O), In at 2.14 Å (6 O), In at 2.16 Å (6 O), Zn at 2.29 Å (5 O)", "spin": 0.28, "from_the_first_Å": 2.41}], "from_the_chosen_site_Å": 0.2, "from_the_other_charges'_forms_Å": {"+2": 3.8}, "film's_change": {"furthest_move": "Zn by 0.23 Å"}, "formation_energy_eV": {"HSE06, relaxed": 1.54}}}], "between_the_charges'_forms_in_r²SCAN_Å": {"+2 and +1": 1.6}, "levels_from_the_conduction_edge_eV": {"(+2/0)": {"r²SCAN": -0.89, "HSE06": -1.04, "DD-PBE0": -1.33, "HISS": -1.53, "HSE06, relaxed": -1.06}, "(+2/+1)": {"r²SCAN": -0.58, "HSE06": -0.52, "DD-PBE0": -0.81, "HISS": -0.97, "HSE06, relaxed": -0.58}, "(+1/0)": {"r²SCAN": -1.2, "HSE06": -1.56, "DD-PBE0": -1.85, "HISS": -2.08, "HSE06, relaxed": -1.54}}, "those_levels_over_the_valence_edge_eV": {"(+2/0)": {"r²SCAN": -0.07, "HSE06": 0.85, "DD-PBE0": 1.21, "HISS": 1.25, "HSE06, relaxed": 0.93}, "(+2/+1)": {"r²SCAN": 0.24, "HSE06": 1.37, "DD-PBE0": 1.73, "HISS": 1.8, "HSE06, relaxed": 1.41}, "(+1/0)": {"r²SCAN": -0.37, "HSE06": 0.33, "DD-PBE0": 0.69, "HISS": 0.69, "HSE06, relaxed": 0.45}}, "correlation_energy_U,_the_second_electron's_level_less_the_first's_eV": {"r²SCAN": -0.61, "HSE06": -1.05, "DD-PBE0": -1.04, "HISS": -1.11, "HSE06, relaxed": -0.96}, "notes": ["At charge +1, the film doesn't go back once the defect is undone, but in r²SCAN stays 0.56 eV over where it began.", "At charge +1, r²SCAN's search also reached a form that is 0.22 eV lower, but isn't counted, as it spreads its hole over many atoms.", "In r²SCAN the level (+2/0) is under the valence edge, so that charge's holes would rather be in the band.", "In r²SCAN the level (+1/0) is under the valence edge, so that charge's holes would rather be in the band."], "note_on_the_runs": "A run of rough relaxations has up to four, with the time of all and the steps of the longest.", "run_times": ["rough r²SCAN relaxations of a search, in our DFT code, 27 runs (168 atoms): 63 to 1,768 s each on 4 vCPUs (AMD EPYC, Intel Xeon).", "relaxations with a learned potential, and not DFT (168 atoms): 8 s on one shared H100.", "r²SCAN relaxation and single point, in our DFT code, 4 runs (168 atoms): 197 to 755 s each on 8 vCPUs (AMD EPYC, Intel Xeon).", "single points in HSE06, DD-PBE0, HISS, with the search for lower states, in our DFT code, 2 runs (168 atoms): 39 to 96 s each on one H100.", "HSE06 relaxation and single point, in our DFT code, 3 runs (168 atoms): 28 to 60 s each on one H100.", "r²SCAN force constants by finite differences, in our DFT code, 2 runs (168 atoms): 417 to 604 s each on 8 vCPUs (AMD EPYC, Intel Xeon).", "single points in HSE06, DD-PBE0, HISS, with the search for lower states, in our DFT code (168 atoms): 52 s on one H200.", "HSE06 relaxation and single point, in our DFT code (168 atoms): 20 s on one H200.", "single points in r²SCAN, HSE06, DD-PBE0, HISS, with the search for lower states, in our DFT code (168 atoms): 125 s on one H200.", "single points in HSE06, with the search for lower states, in our DFT code (168 atoms): 38 s on one H200."]}